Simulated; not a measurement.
{"step": "Ti(CH3)Cl3* → Ti(CH3)Cl2* + Cl*", "covered_by": "N(CH3)2*, 5 in the cell, or 3.7 a nm²", "face": "C54-TiSi₂(111)", "about": "Part of a network of reactions for the thermal atomic layer deposition of TiSi2 on itself. The slab was cut from the crystal at rev-vdW-DF2's lattice (a = 4.805, b = 8.267, c = 8.541 Å), and is 6.9 Å thick, with its lowest 42% of atoms held and Si outermost. In rev-vdW-DF2 it had the lowest surface energy of 26 endings of 9 low-index faces that aren't polar, each in its smallest cell, at chemical potentials midway between those of the film's equilibria with its two neighbouring solids. In rev-vdW-DF2's tests of this slab with Cl, CO and an adatom, a finer k-mesh than the energies' moved an energy of adsorption by up to 0.01 eV (1.1%), a wider cell (where the site was the same) by 0.006 eV (0.5%), and more held layers by 0.04 eV (3.5%), where the percentages are of those energies' mean size. The film is taken to be this form of the crystal, though it may grow in another, or be amorphous.", "method": "Plane-wave PAW DFT in our DFT code. rev-vdW-DF2 made the structures and vibrations, from starts that learned potentials proposed, and r²SCAN+rVV10, optB88-vdW and RPBE are single points on those structures. optB88-vdW is close kin to rev-vdW-DF2, so their agreement shows little. RPBE has no dispersion, so it binds large fragments too weakly, to the slab and to each other. A star marks what is adsorbed. Energies are electronic, with no zero-point energy unless they say so. PET-MAD ran with D3 dispersion. The slab is Ti24Si48, with its lowest 30 atoms held, in a cell of 1.36 nm² by 25 Å, with a dipole correction. Its k-mesh is 2×2 shifted for structures and 3×3 for energies, which are extrapolated from a Gaussian smearing of 0.2 eV. Each energy had a search for lower electronic states. rev-vdW-DF2's also tested for a magnet, and the other methods have spin only where it found one. In a bond or a structure the slab's atoms are marked (s) and the layer's (l), and z is from the slab's highest atom under the layer alone. Atoms count as bonded within 1.22 times the sum of their covalent radii plus 0.1 Å, and hollows of different stacking aren't told apart. Wavenumbers are with the slab held still, so by the reduced mass the stretch of a bond to one of its atoms is too low, by up to about half where that atom is much the lighter. The layer is held still too, so the stretch of a heavy atom's bond to one of its light atoms can be several times too low. The layer's copies are spectators, and whatever the equation names is added to them. Every structure has that same count, which stay whole on the slab but are arranged anew, and its energy is taken against the layer alone, as its own search arranged it, which needn't be the lowest way. What is added can squeeze the spectators into the rest of a small cell, which can cost more than on a wide face at this coverage. Only a metal atom that is added, bare or in a complex, may bond to spectators, and not if one of its ligands is their like. Any other bond to one counts as another species, and so as another step. Whether such a layer would form, or last at a process's temperature, isn't tested here. Each reactant and product is at its lowest found, in a cell of its own with the whole layer. But Ti(CH3)Cl3* was sought by landing the free molecule, so a lower form may lie behind a barrier. A path may pass through such a form, and the values still count from the given one.", "the_layer_alone_in_rev-vdW-DF2": {"copies_by_their_bonds": {"N to 1 Si and 1 Ti": 3, "N to 1 Si": 2}}, "search": "The learned potential PET-MAD began 18 scans and 40 guesses with the bonds half made, tried tops in 112 further arrangements of the spectators, and refined the lowest. Another search began from a low pose of Ti(CH3)Cl3* that DFT had relaxed. DFT tried only the lowest few paths, and a lower one may exist. Moves between sites, of the spectators too, are taken to be faster than the step.", "known_errors": ["Against 15 barriers of small molecules on Ru, Rh, Ir and NiAl, derived from measurements (three are those of functionals that match molecular beams, one of them RPBE), the mean absolute error was 0.41 eV (46% of the mean size) in rev-vdW-DF2, 0.50 (55%) in r²SCAN+rVV10, 0.35 (39%) in optB88-vdW and 0.16 (18%) in RPBE. On average rev-vdW-DF2 put the 7 from the gas 0.56 eV (77%) too low, the 5 splittings on the surface 0.29 eV (31%) too low and the 3 recombinations 0.28 eV (22%) too high. In rev-vdW-DF2, 29 differences between them of over 0.2 eV (0.87 on average) were 58% off, and 86% had the right sign. So rev-vdW-DF2 missed our pass mark (0.2 eV and 25%, with differences under 50% off and 85% right in sign). RPBE met it. Trends between faces are barely tested. No measured case had a halogen, a precursor or a large ligand, or was on Mo or a silicide.", "In all 26 whole reactions that were checked against tabulated enthalpies (of metal halides, carbonyls and RuO₄), all four methods put the way from the gaseous precursor to the film too far uphill, by a mean 1.6 to 1.9 eV a molecule (47% to 57% of the mean size). Their spread doesn't show this error, and how it's shared among the steps is unknown.", "That check is of clean faces. Among spectators only two values were checked, water's binding among O on Ru and CO's barrier to burning among O on Rh (with 0.44 of a layer, against the measured 0.5), and the mean absolute error was 0.18 eV (20% of the mean size) in rev-vdW-DF2, 0.33 (37%) in r²SCAN+rVV10, 0.18 (21%) in optB88-vdW and 0.27 (30%) in RPBE. These are too few for a pass.", "A lower arrangement may exist. A fragment that is no step's reactant has seldom had such a start.", "Of 161 random states and tops on covered faces, a search twice as long from another seed found one lower by over 0.1 eV for 29 (18%), by 1.12 eV at most, and only a higher one for 25. It found one for 1 of the 2 that had none.", "In 14 random cases with no spin in the narrower cells, VASP's r²SCAN+rVV10 gave the saddles' heights over their two ends within 0.008 eV of this program's on average (1.0% of their mean size), and 0.04 eV at worst."], "outcome": "The top is a saddle that was converged on DFT's forces, with a negative curvature along its mode. DFT relaxations from its two sides gave the structures before and after it. Those could stop at 0.05 eV/Å, so either may be a shelf and no true minimum.", "top_above_the_reactants_eV": {"covered": {"rev-vdW-DF2": 1.29, "r²SCAN+rVV10": 1.32, "optB88-vdW": 1.36, "RPBE": 3.29, "range": "2.00 eV, 110% of their mean size (0.07 eV without RPBE)"}, "clean": {"rev-vdW-DF2": 0.78, "r²SCAN+rVV10": 0.8, "optB88-vdW": 0.8, "RPBE": 0.89}}, "top_above_the_free_molecule_eV": {"covered": {"rev-vdW-DF2": 0.74, "r²SCAN+rVV10": 0.73, "optB88-vdW": 0.62, "RPBE": 3.36, "range": "2.74 eV, 201% of their mean size (0.12 eV without RPBE)", "signs": "agree"}, "clean": {"rev-vdW-DF2": -0.32, "r²SCAN+rVV10": -0.29, "optB88-vdW": -0.34, "RPBE": 0.98}}, "rise_of_the_top_from_the_clean_face_eV": {"rev-vdW-DF2": 1.07, "r²SCAN+rVV10": 1.01, "optB88-vdW": 0.96, "RPBE": 2.38, "range": "1.42 eV, 105% of their mean size (0.11 eV without RPBE)", "signs": "agree"}, "rates": {"about": "By transition-state theory, at kT/h over the highest in free energy of the top and the two sides, with no tunnelling, diffusion or count of equivalent paths. Where two fragments meet, a constant is per site, and is to be multiplied by both coverages. The adsorbate's atoms vibrate harmonically on a rigid slab, with imaginary modes and those under 50 cm⁻¹ raised to that, which understates the entropy of what is loosely bound. They leave out the layer's own vibrations and the entropy of its arrangements. The products apart have no energy here, so no rise to them is counted.", "°C": [200, 300, 400], "forward": {"rev-vdW-DF2_zero_point_change_to_the_top_eV": 0.02, "rev-vdW-DF2_prefactor_over_the_top_at_300_°C_per_s": "3.4e+10", "log10_rate_constant_per_s": {"rev-vdW-DF2": [-3.5, -1.0, 0.7], "r²SCAN+rVV10": [-3.7, -1.2, 0.5], "optB88-vdW": [-4.1, -1.6, 0.2], "RPBE": [-24.8, -18.6, -14.3], "range": [21.3, 17.6, 15.0], "range_without_RPBE": [0.6, 0.6, 0.5]}}, "from_the_gas": {"about": "Of an ideal gas that is trapped at every collision, and then either leaves or takes this step, on 15 sites a nm². It assumes a free way to where the path begins, which may be a ready hole in the layer, so the real chance may be orders of magnitude lower.", "collisions_per_site_and_s_at_10_Pa": [6200.0, 5600.0, 5200.0], "log10_chance_per_collision_if_the_way_in_is_free": {"rev-vdW-DF2": [-14.2, -12.6, -11.4], "r²SCAN+rVV10": [-14.0, -12.4, -11.3], "optB88-vdW": [-12.8, -11.5, -10.5], "RPBE": [-42.0, -35.5, -31.0], "range": [29.2, 24.0, 20.5], "range_without_RPBE": [1.4, 1.1, 0.9]}}}, "in_rev-vdW-DF2": {"apart": {"Ti(CH3)Cl3*": "it lies clear of the slab", "Cl*": "Cl to 1 Si"}, "along_the_path": {"before": {"eV_against_the_top_on_the_structures_mesh": -0.96, "parting_Ti1–Cl7_Å": 2.22, "bonded": "it lies clear of the slab"}, "top": {"eV_against_the_top_on_the_structures_mesh": 0.0, "parting_Ti1–Cl7_Å": 3.49, "bonded": "Ti to 1 Si and 1 Ti; Cl to 1 Si"}, "after": {"eV_against_the_top_on_the_structures_mesh": -0.17, "parting_Ti1–Cl7_Å": 3.96, "bonded": "Ti to 2 Si and 1 Ti; Cl to 1 Si"}}, "at_the_top": {"bonds_to_the_slab_Å": {"Ti1–Si(s)": [2.78], "Ti1–Ti(s)": [3.0], "Cl7–Si(s)": [2.19]}, "own_bonds_Å": {"Ti1–C2": 2.08, "C2–H3": 1.1, "C2–H4": 1.1, "C2–H5": 1.09, "Ti1–Cl6": 2.27, "Ti1–Cl8": 2.25}, "bader_charge_e": -0.73, "bader_charges_e": {"Ti1": 1.6, "C2": -0.42, "H3": -0.01, "H4": 0.02, "H5": 0.01, "Cl6": -0.58, "Cl7": -0.74, "Cl8": -0.6}, "work_function_eV": {"the_layer_alone": 3.29, "with_it": 3.95}, "wavenumbers_cm-1": "43 64 80 92 101 105 130 140 165 175 200 243 259 350 372 486 505 510 1077 1357 1374 2947 3031 3096", "to_the_nearest_spectators_Å": ["H3–H(l) 2.06", "Cl7–H(l) 2.53", "Cl8–H(l) 2.54"], "structure_Å": "Ti1 0.00 0.00 1.70; C2 -0.09 1.66 2.96; H3 0.89 2.15 2.99; H4 -0.25 1.17 3.94; H5 -0.89 2.38 2.78; Cl6 -1.23 -1.39 3.00; Cl7 -3.35 0.97 1.85; Cl8 2.05 -0.60 2.38; Ti(s) 0.04 0.53 -1.26; Si(s) -1.57 -1.17 -0.28; Si(s) -4.14 2.05 0.12; H(l) 0.99 4.17 2.58; H(l) -4.79 -1.10 2.05; H(l) 1.00 -2.90 2.56"}}, "notes": ["Ti(CH3)Cl3* is bound differently on the clean face (Ti to 3 Si and 1 Ti; C to 1 Si; Cl to 1 Si), so the two faces' values are of unlike states."], "doubts": ["Some of these results are doubtful; see the notes after them."], "notes_on_the_results": {"doubts": ["In rev-vdW-DF2 1 of 5 starts of Ti(CH3)Cl3* on the clean face didn't stay as they were. The lowest of those became TiCl3* + CH3*, 0.35 eV below the given state, which may be short-lived.", "On a rigid slab the saddle has no imaginary mode, so its lowest one is left out of the rates.", "The top, with the layer, moves an atom of the slab by about 1.07 Å, so it doesn't simply lie on the face as that was cut."]}, "run_times": ["a search for a fragment's layers with the learned potential PET-MAD (180 atoms): 5,243 s on 16 vCPUs (AMD EPYC).", "anneals by molecular dynamics, and relaxations with a learned potential, and not DFT (117 atoms): 127 s on one shared H100.", "relaxations with a learned potential, and not DFT (117 atoms): 2 s on one shared H100.", "rev-vdW-DF2 relaxation of a slab in our DFT code, 5 runs (117 atoms): 99 to 201 s each on 16 vCPUs (AMD EPYC).", "rev-vdW-DF2 single point on a slab in our DFT code, with a search for lower electronic states, 3 runs (117 to 125 atoms): 78 to 472 s each on 16 vCPUs (AMD EPYC, Intel Xeon).", "a search for a fragment's poses with the learned potential PET-MAD (80 atoms): 758 s on 16 vCPUs (AMD EPYC).", "a search for a step's saddles with the learned potential PET-MAD, 3 runs (80 to 125 atoms): 1,288 to 3,098 s each on 16 vCPUs (AMD EPYC).", "a search for a fragment's poses among spectators with the learned potential PET-MAD (125 atoms): 1,981 s on 16 vCPUs (Intel Xeon).", "rev-vdW-DF2 search for a saddle and its ends in our DFT code, with the learned potential PET-MAD choosing the steps, 2 runs (125 atoms): 1,393 to 2,777 s each on 16 vCPUs (Intel Xeon).", "r²SCAN+rVV10 single point on a slab in our DFT code, with a search for lower electronic states, 2 runs (117 to 125 atoms): 179 to 324 s each on 16 vCPUs (AMD EPYC, Intel Xeon).", "optB88-vdW single point on a slab in our DFT code, with a search for lower electronic states, 2 runs (117 to 125 atoms): 63 to 89 s each on 16 vCPUs (AMD EPYC, Intel Xeon).", "RPBE single point on a slab in our DFT code, with a search for lower electronic states, 2 runs (117 to 125 atoms): 44 to 45 s each on 16 vCPUs (AMD EPYC).", "rev-vdW-DF2 force constants of an adsorbate by finite differences in our DFT code, 2 runs (125 atoms): 726 to 1,001 s each on 16 vCPUs (Intel Xeon)."]}